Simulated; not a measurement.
{"material": "amorphous Hf₇₆Si₁₇Al₇ oxide", "nominal_atomic_percent": {"Al": 2.36, "Hf": 25.63, "O": 66.27, "Si": 5.73}, "how_its_cells_were_made": "The learned potential PET-MAD-S 1.6 cooled 6 melts of about 101 atoms (starting temperature 4200 to 4400 K) at 92 to 97 K/ps, with its pressure corrected to DFT's, to 45% of their starting temperature, and then to 300 K in a few ps. VASP, in r²SCAN+rVV10 without spin, then relaxed each glass's atoms and volume at 0 K. Springs kept the hot anions from pairing. So fast a quench leaves more disorder than a real glass has, and the composition may really crystallise or unmix.", "cell": "Number 1 of 6. One cell's values scatter about the glass's.", "atoms_in_the_cell": {"Al": 2, "Hf": 26, "O": 67, "Si": 6}, "structure": {"method": "A learned potential's quench, last relaxed in r²SCAN+rVV10 by our DFT code.", "cubic_cell_side_angstrom": 10.778, "positions_angstrom": {"Al": [[2.5, 6.65, 9.05], [6.59, 1.28, 9.25]], "Hf": [[10.28, 6.59, 6.3], [3.31, 1.81, 6.55], [7.2, 6.16, 5.46], [4.67, 3.85, 4.46], [0.19, 2.45, 1.57], [1.46, 4.09, 7.98], [0.98, 10.22, 2.24], [9.16, 4.52, 8.49], [3.03, 6.6, 5.52], [5.13, 4.36, 7.96], [7.32, 2.81, 6.39], [7.75, 2.81, 3.37], [3.29, 6.54, 2.15], [3.2, 9.8, 4.45], [8.99, 9.57, 6.39], [10.06, 1.35, 8.8], [0.04, 5.15, 3.53], [5.32, 6.4, 10.52], [0.56, 6.0, 0.55], [6.08, 8.74, 7.76], [8.37, 7.76, 9.74], [1.43, 9.81, 7.22], [5.53, 3.38, 0.92], [0.15, 1.83, 5.14], [8.23, 0.34, 0.53], [5.88, 8.19, 3.0]], "O": [[5.91, 7.57, 6.24], [1.28, 6.53, 2.39], [7.78, 9.3, 0.08], [10.76, 8.54, 6.69], [9.73, 10.05, 1.9], [1.61, 1.09, 0.84], [7.96, 0.84, 2.58], [5.93, 4.5, 9.96], [5.65, 2.95, 2.89], [1.92, 0.28, 5.62], [4.6, 5.33, 6.09], [0.69, 3.56, 4.45], [10.36, 0.36, 6.95], [3.85, 7.86, 3.76], [4.14, 5.94, 8.93], [6.59, 1.6, 0.22], [10.39, 7.78, 10.39], [1.47, 9.18, 0.63], [9.21, 6.52, 8.19], [2.92, 0.18, 8.21], [7.3, 4.79, 7.21], [6.51, 7.25, 9.05], [4.55, 5.15, 1.28], [6.33, 2.62, 8.27], [5.54, 10.78, 8.69], [9.58, 5.96, 1.94], [6.94, 10.12, 6.23], [1.32, 2.4, 6.82], [0.08, 3.16, 9.17], [0.25, 10.23, 9.21], [7.44, 4.14, 1.62], [3.37, 5.31, 3.82], [3.38, 3.31, 8.1], [7.4, 6.54, 0.52], [7.68, 9.0, 3.09], [6.92, 4.11, 4.78], [6.38, 6.47, 3.7], [2.8, 8.6, 6.13], [8.11, 9.02, 8.17], [5.37, 9.96, 3.95], [9.55, 3.35, 2.65], [0.97, 4.23, 1.42], [3.83, 10.61, 10.72], [9.27, 4.95, 10.5], [3.14, 0.03, 2.5], [9.26, 5.58, 4.81], [10.53, 4.69, 7.05], [4.48, 0.18, 5.95], [6.65, 1.46, 4.85], [1.46, 9.18, 3.74], [1.72, 8.28, 8.84], [0.46, 1.22, 3.19], [3.91, 2.26, 0.88], [8.85, 2.63, 7.74], [5.16, 2.94, 6.3], [1.17, 5.46, 9.47], [1.04, 6.34, 4.98], [3.26, 2.54, 4.73], [4.92, 7.73, 1.32], [8.56, 7.7, 5.76], [9.39, 10.43, 4.58], [8.22, 0.64, 9.23], [2.59, 6.72, 0.18], [4.3, 8.69, 8.84], [8.95, 2.4, 5.1], [9.83, 1.52, 0.19], [2.17, 6.01, 7.28]], "Si": [[4.05, 10.26, 9.18], [8.37, 5.34, 1.05], [8.7, 10.22, 3.15], [3.21, 0.84, 1.06], [5.92, 0.08, 5.2], [0.76, 8.91, 10.02]]}}, "density": {"method": "The volume that VASP's r²SCAN+rVV10 gave after the learned potential's quench.", "known_error": "It was 4% from the measured density (root mean square) in 45 oxide glasses and dense films.", "g_per_cm3": 7.87}, "thermal_conductivity": {"method": "Calculated by the harmonic theory of Allen and Feldman, in r²SCAN+rVV10 without spin, by our plane-wave PAW DFT code. That relaxed the cell's atoms again at its volume, to 0.003 eV/Å, and found its force constants by perturbation theory, at 500 eV and Γ. They were interpolated to 4×4×4 wavevectors, with the long-ranged forces of the Born charges. A mode's diffusivity sums its couplings to the others by the heat flux, and we gave that sum's delta function a Gaussian's standard deviation of 1.2 meV, which is four spacings of the lower half of the modes. The modes have Bose–Einstein statistics, and the structure is frozen at every temperature. Anharmonicity, the long free paths of sound waves, any electrons' heat and a film's interfaces are left out.", "known_error": "It usually reads low, and it failed its check on films. For about 55 bulk oxide glasses at room temperature, it gave a median 0.8 of the measured value, and 0.65 to 1.1 for eight in ten. About a quarter of those were measured as diffusivities, which we multiplied by our own heat capacities. For 19 oxide and nitride films the median was 0.8 too, but that range was 0.5 to 1.6, and it predicted the changes between one laboratory's films no better than assuming none. In–Zn and In–Ga–Zn oxides read 0.45 to 0.75, and no oxide of Hf or Zr could be checked. Other temperatures are nearly unchecked, and the cold values can be much lower still, as Si₃N₄'s was at 100 K.", "at_300_k_w_per_m_k": 0.727, "along_x_y_and_z_at_300_k_w_per_m_k": [0.732, 0.701, 0.747], "by_temperature_w_per_m_k": {"100 K": 0.353, "150 K": 0.488, "200 K": 0.592, "250 K": 0.67, "300 K": 0.727, "400 K": 0.8, "500 K": 0.841, "600 K": 0.867}}, "dielectric_response": {"method": "Perturbation theory in r²SCAN+rVV10 by our DFT code, on a shifted 2×2×2 mesh, with the ions' part from the harmonic modes at Γ. One soft mode can dominate that part in a cell.", "known_error": "These weren't themselves checked against measurements. In 356 oxide cells both constants were a median 2% above those of a method in VASP, whose static constant erred by about 25% against measured oxides. That one was 1.6 to 1.8 times too high for five of nine films with much La or Zr, and only 0.4 to 0.6 of the four highest measured constants, those of Nb₂O₅, SrTa₂O₆, LaLuO₃ and a bismuth borate.", "electronic_dielectric_constant": 3.86, "static_dielectric_constant": 13.7, "mean_born_charges_e": {"Al": 3.02, "Hf": 4.85, "O": -2.29, "Si": 3.55}}, "run_times": ["r²SCAN+rVV10 relaxation, perturbation theory with a field and Allen–Feldman sums in our DFT code (101 atoms): 726 s on 16 vCPUs (AMD EPYC)."]}